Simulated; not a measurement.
{"formula": "Ba3Te2", "space_group": "R-3m", "property": "plasma frequency and Fermi velocity", "method": {"name": "r²SCAN+rVV10", "program": "The DFT code and BoltzTraP2 26.3.1", "known_error": "In our tests on 28 metals, its plasma frequencies missed the measured ones by 13% in the median and were mostly too high, most of all in the magnets Fe and FeSn, at 1.7 and 2.6 times the measured."}, "notes": ["BoltzTraP2 interpolated the bands from 256 irreducible k-points. The sums over the Fermi surface are at 300 K, without spin–orbit coupling. The plasma frequency is Drude's, unscreened. All electrons are taken to have one mean free path λ, which isn't calculated. Correlations that make electrons heavier are left out.", "These are the figures of the magnetic order that is given, and can change much with that order.", "The remaining notes are on the crystal's structure and ground state.", "r²SCAN+rVV10 can give a metal moments that are too large, or that the real one lacks, and can choose the wrong order."], "caution": "The crystal's structure or ground state is in some doubt; see the notes after the results.", "structure": {"cell": {"a": 4.891, "c": 36.532}, "sites": [["Ba", "3a", 0, 0, 0], ["Ba", "6c", 0, 0, 0.2213], ["Te", "6c", 0, 0, 0.3897]], "relaxed_in": "r²SCAN+rVV10", "starting_structure": "a calculated one from the Alexandria database"}, "values": {"plasma_frequency_eV": 0.75, "rms_fermi_velocity_1e5_m_per_s": 1.75, "resistivity_times_mean_free_path_1e-16_ohm_m2": 176, "lowest_plasma_frequency_eV": 0.62, "highest_plasma_frequency_eV": 0.81, "resistivity_times_mean_free_path_along_best_axis_1e-16_ohm_m2": 141, "resistivity_times_mean_free_path_along_worst_axis_1e-16_ohm_m2": 348, "spin_polarisation_of_current_percent": 63}, "ground_state": {"method": "r²SCAN+rVV10", "program": "dft", "energy_above_hull_meV_per_atom": 60, "magnetic_order": "ferrimagnetic", "kind_of_order_is_decided_in_this_method": false}, "notes_on_the_results": {"notes": ["The plasma frequency is 0.81 eV in the ab plane and 0.62 along c, with a root mean square of 0.75.", "The resistivity times λ is 141 × 10⁻¹⁶ Ω m² in the ab plane and 348 along c, with a harmonic mean of 176.", "The mean plasma frequency is 0.68 eV for the majority spin and 0.33 eV for the minority spin, which add in squares. In these sums the two spins have 0.19 and 0.17 states per eV and atom, with root-mean-square velocities of 2.16 and 1.11 × 10⁵ m/s. With one relaxation time, the current's spin polarisation is 63%, in favour of the majority spin.", "The remaining notes are on the crystal's structure and ground state.", "The magnetic order is undecided, since the states that were compared may fill their orbitals differently."]}, "run_times": {"this_property": ["r²SCAN+rVV10 single point with band energies, 5 runs (5 atoms, 432 k-points, spin-polarised): from 21 s (bands at 48 k-points) to 40 s (bands at 320 k-points) on 16 vCPUs (AMD EPYC), summing to 2.6 min.", "BoltzTraP2, band interpolation and Boltzmann transport, 3 runs (5 atoms, 5 bands): from 3 s (48 irreducible k-points) to 4 s (256 irreducible k-points) on 4 vCPUs (AMD EPYC), summing to 11 s.", "Together these used 43 vCPU-minutes."]}}